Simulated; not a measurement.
{"formula": "CsCuCdF6", "space_group": "Imma", "property": "magnetic ordering temperature, exchange couplings and magnons", "method": {"name": "r²SCAN fit to collinear orders' energies, with a classical Monte Carlo", "program": "The DFT code and UppASD 6.0.2", "known_error": "Our tests had too few crystals with such spins to give its error."}, "notes": ["The couplings are from the energies of collinear orders, with the relaxed crystal held. 13 runs were made, in cells of up to 36 atoms. The k-meshes have 18 to 27 points.", "The Curie–Weiss temperature is much rougher than an ordering temperature, and can have the wrong sign where couplings compete.", "With the same couplings, quantum spins S would have mean-field and Curie–Weiss temperatures (S + 1)/S times as large as these classical ones.", "The remaining notes are on the crystal's structure and ground state.", "r²SCAN can choose the wrong magnetic order, or give one to a crystal that really has none."], "caution": "Some of these results are doubtful; see the notes after them.", "structure": {"cell": {"a": 7.484, "b": 7.66, "c": 10.278}, "sites": [["Cs", "4e", 0, 0.25, 0.6037], ["Cu", "4c", 0.25, 0.25, 0.25], ["Cd", "4a", 0, 0, 0], ["F", "4e", 0, 0.25, 0.2606], ["F", "4e", 0, 0.25, 0.9001], ["F", "16j", 0.2405, 0.0769, 0.1208]], "relaxed_in": "r²SCAN", "starting_structure": "a calculated one from the Alexandria database"}, "values": {"neel_temperature_K": null}, "ground_state": {"method": "r²SCAN", "program": "dft", "energy_above_hull_meV_per_atom": 0, "magnetic_order": "antiferromagnetic"}, "notes_on_the_results": {"notes": ["This fit gave KCuF₃ five times its measured temperature, so with spins on Cu none of the figures below is given as a value.", "They are fitted to E = −Σ J e·e over pairs of unit vectors, so a positive J favours parallel spins. There are 5 couplings, out to 7.5 Å, which take in those of longer bonds. The fit misses the energies by 0.05 meV per spin, where those energies span 190 meV per spin. The spins are Cu 2.0 μB, by the orders' net moments.", "The chief couplings in meV, each with the first atom's number of such neighbours and how their spins lie: Cu–Cu −94.2 (2 at 3.74 Å, opposed), −1.3 (4 at 6.41 Å, opposed), −0.19 (4 at 7.42 Å, parallel), −0.05 (4 at 7.42 Å, parallel), −6.8 (2 at 7.48 Å, parallel).", "All of one atom's couplings add up to: Cu +179 meV. In such a sum each counts as positive where it favours this order. In the model, parallel spins lie 193 meV per spin above this order, with the structure held.", "In the model this order is stable against every small turn, so no spiral, canting or other order lies lower.", "In a classical Monte Carlo (UppASD) it orders at 130 K, against 692 K in mean field. Its couplings of over a twentieth of the strongest join the spins only into chains. The Monte Carlo's figure then rests on what little holds the order together, and on the shape of the sample that was simulated, so it isn't given as a value. Whether and where the real crystal orders would also depend on quantum fluctuations and on the anisotropy, which is left out. The Curie–Weiss temperature is −804 K for these classical spins.", "Magnons, by UppASD's linear spin-wave theory without anisotropy: their band is 166 meV wide, and long waves travel at 91 km/s in the fastest direction and 16 in the slowest.", "The remaining notes are on the crystal's structure and ground state.", "Without a U, the gap in r²SCAN of a compound with moments on an open d shell can be several times too narrow."]}, "run_times": {"this_property": ["r²SCAN single point, 2 runs (18 atoms, 3×3×3 k-mesh, spin-polarised): 14 to 15 s each on 4 vCPUs (Intel Xeon).", "r²SCAN single point, 11 runs (36 atoms, spin-polarised): from 11 s to 37 s (both of those: 18 k-points) on 16 vCPUs (Intel Xeon), summing to 3.7 min.", "UppASD, classical Heisenberg Monte Carlo temperature scan with the model's ground state and spin waves (2 spins and 16 couplings per cell, supercells of some thousands of spins): 19 s on 16 vCPUs (AMD EPYC).", "Together these used 66 vCPU-minutes."]}}